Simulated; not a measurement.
{"formula": "La2Ti2O5S2", "space_group": "I4/mmm", "property": "Bader charges", "method": {"name": "r²SCAN, with Bader's analysis of the density", "program": "our DFT code", "known_error": "In our tests on over 100 crystals, our DFT code's and VASP's mean charges of an element differed by 0.01 e in the median, and by about 0.3 e at most, in perchlorates, where our DFT code's match a calculation with all the electrons."}, "notes": ["Sites are numbered by element in the order of the structure's list, and are given only where an element's atoms differ by 0.05 e or more.", "A Bader charge is not an oxidation state: in a salt it's usually smaller, and in an alloy it also counts how the atoms share the space.", "Our own script averages the atoms' charges, and gives any maximum of the density on a bond between two like atoms of a non-metal or metalloid to those atoms.", "The remaining notes are on the crystal's structure and ground state.", "The gap in r²SCAN is typically 20 to 30% too narrow, by our tests."], "values": {"mean_charges_e": {"La": 2.01, "Ti": 2.32, "O": -1.22, "S": -1.26}, "charges_of_unlike_sites_e": {"O1": -1.06, "O2": -1.26}, "mean_basin_volumes_Å3": {"La": 17.7, "Ti": 7.6, "O": 15.0, "S": 24.6}}, "structure": {"cell": {"a": 3.895, "c": 23.469}, "sites": [["La", "4e", 0, 0, 0.3356], ["Ti", "4e", 0, 0, 0.0763], ["O", "2a", 0, 0, 0], ["O", "8g", 0, 0.5, 0.0942], ["S", "4e", 0, 0, 0.2019]], "relaxed_in": "r²SCAN", "starting_structure": "a calculated one from the Alexandria database"}, "ground_state": {"method": "r²SCAN", "program": "our DFT code", "energy_above_hull_meV_per_atom": 6, "magnetic_order": "none"}, "run_times": {"this_property": ["Our DFT code, r²SCAN single point with Bader charges (11 atoms, 200 k-points): 23 s on 4 vCPUs (AMD EPYC)."]}}